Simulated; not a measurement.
{"formula": "MgHg3S4", "space_group": "P-43m", "property": "spin–orbit splittings at the band edges", "method": {"name": "r²SCAN with spin–orbit coupling", "program": "dft", "known_error": "In our tests on 11 semiconductors with no atom heavier than tellurium, r²SCAN's split-off energies were typically 5% under the measured ones (in Carrier and Wei, arXiv:cond-mat/0403409), while its gaps are usually too narrow, and its spin splittings have had only one test against measurement (Sakano et al., arXiv:1205.3005)."}, "notes": ["The bands, and so the gap, were made self-consistent with spin–orbit coupling, with no atom moved.", "The remaining notes are on the crystal's structure and ground state.", "Without spin–orbit coupling, a narrow gap in r²SCAN+rVV10 of a compound of Sb, Te, Hg or Tl can be too wide as well as too narrow."], "values": {"r²SCAN_gap_without_the_coupling_eV": 0.81, "r²SCAN_gap_with_the_coupling_eV": 0.77, "valence_top_at": "Γ", "conduction_bottom_at": "Γ", "valence_split_off_energy_eV": 0.042, "valence_spin_splitting_meV": 0, "valence_spin_splitting_coefficient_α_eV_Å": "under 0.05", "conduction_spin_splitting_meV": 0, "conduction_spin_splitting_coefficient_α_eV_Å": "under 0.05"}, "structure": {"cell": {"a": 5.83}, "sites": [["Mg", "1a", 0, 0, 0], ["Hg", "3c", 0, 0.5, 0.5], ["S", "4e", 0.2421, 0.2421, 0.2421]], "relaxed_in": "r²SCAN+rVV10", "starting_structure": "a calculated one from the Alexandria database"}, "ground_state": {"method": "r²SCAN+rVV10", "program": "dft", "energy_above_hull_meV_per_atom": 54, "magnetic_order": "none"}, "notes_on_the_results": {"notes": ["Without the coupling, the valence edge at Γ is a threefold level. With it, the edge there is twofold, counting spins, and a fourfold level lies 42 meV lower, which is the split-off energy. The coupling has the reverse of its sign in p orbitals, so papers often give this energy a minus sign.", "Without the coupling, the conduction edge isn't a threefold level that lies clear of the other bands, so it gets no split-off energy.", "Spins at the valence edge: the band's two branches lie within 1 meV of each other. Near Γ they have no splitting that is linear in k, or one with a coefficient under 0.05 eV Å.", "Spins at the conduction edge: the band's two branches lie within 1 meV of each other. Near Γ they have no splitting that is linear in k, or one with a coefficient under 0.05 eV Å."]}, "run_times": {"this_property": ["r²SCAN single point, 2 runs (8 atoms): 4 s (54 k-points) and 7 s (256 k-points) on 4 vCPUs (Intel Xeon).", "r²SCAN single point with band energies, 2 runs (8 atoms, 108 k-points): 9 s (bands at 3 k-points) and 18 s (bands at 51 k-points) on 4 vCPUs.", "r²SCAN+SOC single point with band energies (8 atoms, 5×5×5 k-mesh, with a search for the band edges): 61 s on 16 vCPUs (AMD EPYC).", "Together these used 19 vCPU-minutes."]}}